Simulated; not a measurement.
{"formula": "BiZnO3", "space_group": "R3", "property": "doping limits", "method": {"name": "r²SCAN supercells of the charged native defects, at one k-point, corrected for their size, and set against HSE06's band edges", "program": "VASP 6.6.1, with our DFT code for the band edges and the permittivity, and pydefect 0.10.1 for the correction", "known_error": "Where two crystals' limits differed by 0.75 eV or more, the one with the lower value had reached the higher measured carrier density in 26 of 26 p-type pairs, mostly against three oxides, and 36 of 47 n-type ones, and in wide gaps the limits can be too hopeful by 0.7 eV or more."}, "notes": ["The limits are from vacancies of Bi, Zn and O; interstitial Bi, Zn and O; the antisites Bi on Zn, Bi on O, Zn on Bi, Zn on O, O on Bi and O on Zn. Net charges are in brackets, with any spin. The elements' usual charges are no guide here, so each is taken with its electrons paired at growing charges of both signs, up to one that is too great for it, and beyond 4 only as far as its ions' full charges lead. Unpaired electrons are tried where one of those states has a level for them. A listed state needn't be the defect's stable one anywhere in the gap, and at a high charge may include carriers that the host traps beside it. A defect that rebuilds its bonds in a way that wasn't calculated may cost less, which would make a limit too hopeful. The supercell has 60 atoms, and its images lie 9.7 Å apart. There, at one mean-value k-point, away from Γ, VASP relaxed 219 defect structures with PBEsol, and then, with r²SCAN, each defect's best at each charge that it held. A relaxation stops, often at its first step in the second functional, once it is predicted to gain under 4 meV more in the first or 8 meV in the second, and that gain is counted. One that runs out of steps may have up to 50 meV left. The size correction (after Kumagai and Oba) uses a static permittivity of 24 to 29 by axis.", "A limit is the Fermi level at which the first of these native defects costs nothing, and says nothing of whether a dopant dissolves or is shallow.", "The remaining notes are on the crystal's structure and ground state.", "The gap of an oxide of Zn, Cd, In or tetravalent Sn in r²SCAN is often half the real one."], "caution": "The crystal's structure or ground state is in some doubt; see the notes after the results.", "structure": {"cell": {"a": 5.568, "c": 14.167}, "sites": [["Bi", "3a", 0, 0, 0], ["Bi", "3a", 0, 0, 0.2759], ["Zn", "3a", 0, 0, 0.4895], ["Zn", "3a", 0, 0, 0.771], ["O", "9b", 0.0138, 0.3126, 0.8756], ["O", "9b", 0.0292, 0.6181, 0.0458]], "relaxed_in": "r²SCAN", "starting_structure": "a calculated one from the Alexandria database"}, "values": {"host_band_gap_eV": 1.47, "p_type_limit_above_valence_band_eV": null, "n_type_limit_below_conduction_band_eV": 1.32, "growth_for_these_limits": "the one that needs the least gas"}, "ground_state": {"method": "r²SCAN", "program": "our DFT code", "energy_above_hull_meV_per_atom": 116, "magnetic_order": "none"}, "notes_on_the_results": {"notes": ["Aligned by the mean electrostatic potential, HSE06's valence-band top lies 0.55 eV below r²SCAN's, and its conduction-band bottom 0.13 eV above r²SCAN's, whose gap is 0.79 eV with the supercell's settings. These values leave out spin–orbit coupling, which hardly changes the ground state's gap. The chemical potentials are bounded by the crystal's competing phases, calculated in our DFT code with r²SCAN at 0 K, and by O₂ at 1000 K and 1 bar, with free energies from CODATA and the NIST-JANAF tables. Any lower form of its own formula is ignored. These energies put the crystal 116 meV per atom above its competing phases of other formulas, so it is taken as level with them, which narrows the chemical potentials' range or fixes them. No growth is in equilibrium with so unstable a crystal. Its own atoms' chemical potentials are on average 0.12 eV higher than those that are used, and one element's may be many times that, which could shift a limit either way.", "p-type limit: not settled, since the whole cell rearranged around one form of O on Bi (3+), which might pin first. The structures that did settle put it at 1.20 eV or more, counted from the valence-band top into the gap. With the Fermi level at that value, the Bi vacancy (3+) costs nothing. This is with chemical potentials, counted from the elements at 0 K, of −3.22 eV for Bi, −3.23 eV for Zn and −0.04 eV for O, in equilibrium with solid BiO₂ from the Materials Project, solid ZnO from the Materials Project and solid Bi₄O₇ from the Materials Project. By these energies the crystal can't form from O₂ at 1000 K and 1 bar (−1.10 eV for O), so the growth that needs the least of that gas is taken, whether or not it is the best. For p-type doping it is usually the worst.", "In that growth, with the Fermi level at the valence-band top, the formation energies, in the order in which the donors would pin it, are −3.59 eV for the Bi vacancy (3+), −1.18 eV for Zn on Bi (+), −4.39 eV for the Bi vacancy (4+, spin 1/2), −2.86 eV for Zn on Bi (3+), −0.94 eV for Bi on Zn (+), −2.21 eV for Bi on Zn (3+), −0.73 eV for the Bi vacancy (+), −2.11 eV for O on Bi (3+), −2.71 eV for the Zn vacancy (4+), −1.90 eV for the Zn vacancy (3+, spin 1/2), −1.09 eV for the Zn vacancy (2+), −2.13 eV for the O vacancy (4+), −2.39 eV for O on Zn (5+, spin 1/2), −1.63 eV for O on Zn (4+), −1.62 eV for interstitial O (4+), −0.59 eV for the O vacancy (2+), −0.80 eV for O on Zn (3+, spin 1/2), −0.13 eV for interstitial O (2+), 0.06 eV for Bi on O (7+), 0.21 eV for Zn on O (4+), 0.17 eV for O on Zn (2+, spin 1), 0.55 eV for interstitial Bi (5+), 0.26 eV for interstitial Zn (2+), 0.14 eV for O on Bi (+), 0.89 eV for Bi on O (6+, spin 1/2), 1.33 eV for Bi on O (5+), 1.76 eV for interstitial Bi (3+), 1.45 eV for Zn on O (2+), 2.63 eV for Bi on O (3+), 3.27 eV for interstitial Bi (+) and 4.41 eV for Bi on O (+). For a lower form of interstitial Bi (+), a lower form of interstitial Bi (3+), a lower form of interstitial Bi (5+), interstitial Zn (4+), a lower form of Bi on O (+), a lower form of Bi on O (3+), a lower form of Bi on O (5+) and a lower form of Bi on O (7+) there is only a rough estimate from PBEsol, by which each would pin the Fermi level later. Around the Bi vacancy (3+), one Bi atom nearby moves 2.0 Å, to lie between two empty sites, and then has 6 O at 2.32 to 2.35 Å.", "n-type limit: 1.32 eV, counted from the conduction-band bottom into the gap. With the Fermi level there, the Bi vacancy (−) costs nothing. This is in the same growth.", "In that growth, with the Fermi level at the conduction-band bottom, the formation energies, in the order in which the acceptors would pin it, are −1.32 eV for the Bi vacancy (−), −0.94 eV for Zn on Bi (−), −2.35 eV for the Bi vacancy (3−), −3.52 eV for the Bi vacancy (5−), −0.63 eV for Bi on Zn (−), −1.74 eV for Zn on Bi (3−), −1.49 eV for O on Bi (3−), −1.86 eV for Zn on Bi (4−, spin 1/2), −0.89 eV for the Zn vacancy (2−), −2.08 eV for O on Bi (5−), −1.66 eV for O on Bi (4−, spin 1/2), −1.03 eV for Bi on Zn (3−), −1.06 eV for the Zn vacancy (4−), −0.76 eV for the O vacancy (4−), −0.19 eV for the O vacancy (2−), −0.26 eV for interstitial O (4−), 0.32 eV for interstitial Zn (4−), 0.42 eV for O on Zn (4−, spin 1), 0.53 eV for O on Zn (5−, spin 3/2), 0.24 eV for interstitial O (2−), 0.90 eV for O on Zn (3−, spin 1/2), 1.12 eV for interstitial Zn (2−), 1.38 eV for O on Zn (2−, spin 1), 1.34 eV for O on Bi (−) and 1.79 eV for O on Zn (−, spin 1/2). Where a defect costs more at a greater charge, by these energies it never takes that charge with the Fermi level in the gap. For interstitial Bi (−), interstitial Bi (3−), Bi on O (−), Bi on O (3−), Zn on O (2−), Zn on O (4−), a lower form of O on Bi (−), O on Bi (7−), a lower form of O on Zn (2−, spin 1) and a lower form of O on Zn (4−, spin 1) there is only a rough estimate from PBEsol, by which each would pin the Fermi level later. Around the Bi vacancy (−), one Bi atom nearby moves 1.6 Å, to lie between two empty sites, and then has 6 O at 2.15 to 2.24 Å.", "The Bi vacancy (2−) and the Bi vacancy (4−) are left out, since each doesn't hold that charge here, and takes electrons from the valence band or from distant atoms.", "The remaining notes are on the crystal's structure and ground state.", "Another structure of this formula, one from the Materials Project in space group P2_1/c, lies 21 meV per atom below the crystal."]}, "run_times": {"this_property": ["Our DFT code, r²SCAN single point (10 atoms, 4×4×4 k-mesh): 6 s on 4 vCPUs (Intel Xeon 6975P-C).", "Our DFT code, HSE06 single point with band energies (10 atoms, 5×5×5 k-mesh, bands at 2 k-points): 54 s on 16 vCPUs (AMD EPYC).", "Our DFT code, r²SCAN single point with band energies (10 atoms, 196 k-points, bands at 4 k-points): 9 s on 4 vCPUs (AMD EPYC).", "Our DFT code, r²SCAN DFPT Γ-point phonons, permittivity and Born charges with their ground state (10 atoms, 6×6×6 k-mesh, further k-points of its own for the field's response): 31 s on 16 vCPUs (AMD EPYC).", "pydefect, finite-size charge corrections, 281 runs: 2 to 3 s each on 4 vCPUs, summing to 11 min.", "Its runs, timed or not, include those on the perfect crystal, and any on an element, but not those behind its hull of competing phases."]}}